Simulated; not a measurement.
{"formula": "MgAgAuZn2", "space_group": "Cmcm", "property": "relaxed structure and formation energy", "method": {"name": "r²SCAN", "program": "dft", "known_error": "On alloys and other crystals with few anions or none in our tests, it missed measured formation enthalpies by 0.05 eV per atom and volumes by 1.5% on average. Its competing phases and elements may have used any of our builds. Put on one zero, their energies agreed within 0.13 meV per atom in nine of ten, but about one magnetic run in fifty ended in another state."}, "notes": ["A learned potential took the relaxation's first steps, and DFT finished it. No distortion of lower symmetry was looked for, except any that an order of spins or orbitals brings, so the crystal may be unstable against one.", "The values with spin–orbit coupling rest on a further run, with no atom moved. All the others leave it out.", "The hull is built from a list of measured and predicted phases of these elements, in the same method. Most of those were relaxed by a learned potential and then loosely by DFT, which in a few left the potential's cell as it was.", "In our tests the cohesive energies of 22 transition metals missed by 0.4 eV per atom on average, and a compound carries its elements' errors in proportion.", "The states at the Fermi level are averaged over about 0.1 eV.", "The formation energy is relative to hcp Mg, fcc Ag, fcc Au and hcp Zn.", "Our list of phases has no other structure of this formula, so none was compared."], "structure": {"cell": {"a": 5.083, "b": 13.501, "c": 5.083}, "sites": [["Mg", "4c", 0, 0.2497, 0.25], ["Ag", "4c", 0, 0.6473, 0.25], ["Au", "4c", 0, 0.8515, 0.25], ["Zn", "8e", 0.2501, 0, 0]], "relaxed_in": "r²SCAN", "before_relaxation": {"source": "a calculated one from the Alexandria database", "space_group": "Cmcm", "cell": {"a": 5.147, "b": 13.698, "c": 5.136}, "sites": [["Mg", "4c", 0, 0.2495, 0.25], ["Ag", "4c", 0, 0.6479, 0.25], ["Au", "4c", 0, 0.8504, 0.25], ["Zn", "8e", 0.2499, 0, 0]]}}, "values": {"formation_energy_eV_per_atom": -0.179, "energy_above_hull_meV_per_atom": 94, "cohesive_energy_eV_per_atom": 2.37, "band_gap_eV": 0.0, "states_at_fermi_level_per_eV_per_atom": 0.29, "unenhanced_sommerfeld_coefficient_mJ_per_K2_per_mol_of_atoms": 0.67, "density_g_per_cm3": 8.76, "volume_Å3_per_atom": 17.44, "magnetic_order": "none", "formation_energy_with_spin_orbit_eV_per_atom": -0.187, "band_gap_with_spin_orbit_eV": 0.0, "states_at_fermi_level_with_spin_orbit_per_eV_per_atom": 0.29, "dimensions_of_bonding": 3, "is_polar": false, "nearest_neighbours_Å": {"Zn–Zn": 2.54, "Ag–Zn": 2.68, "Au–Zn": 2.69, "Mg–Au": 2.88}, "neighbours": {"Mg": "4 Au (2 at 2.88 and 2 at 2.89 Å) and 4 Ag (2 at 2.89 and 2 at 2.90 Å)", "Ag": "4 Zn at 2.68 Å, 1 Au at 2.76 Å and 4 Mg (2 at 2.89 and 2 at 2.90 Å)", "Au": "4 Zn at 2.69 Å, 1 Ag at 2.76 Å and 4 Mg (2 at 2.88 and 2 at 2.89 Å)", "Zn": "4 Zn at 2.54 Å, 2 Ag at 2.68 Å and 2 Au at 2.69 Å"}, "shortest_distances_of_other_pairs_Å": {"Mg–Mg": 3.59, "Mg–Zn": 3.82}, "lowest_mixture_of_other_formulas": [{"formula": "MgAuZn", "space_group": "Cmcm", "share_of_atoms": 0.5, "formation_energy_eV_per_atom": -0.421, "structure_is_from": "Alexandria"}, {"formula": "Ag6Zn7", "space_group": "R-3m", "share_of_atoms": 0.433, "formation_energy_eV_per_atom": -0.052, "structure_is_from": "Alexandria"}, {"formula": "MgAu", "space_group": "Pm-3m", "share_of_atoms": 0.067, "formation_energy_eV_per_atom": -0.61, "structure_is_from": "the Materials Project"}], "energy_above_that_mixture_meV_per_atom": 94}, "notes_on_the_results": {"notes": ["No lower state came from starting with parallel spins."]}, "run_times": {"relaxation_and_ground_state": ["The learned potential PET-MAD, first guess at the structure, which DFT may not use (10 atoms): 13 s on 4 vCPUs (AMD EPYC).", "r²SCAN single point, 5 runs (10 atoms): from 6 s (200 k-points, light settings) to 13 s (480 k-points) on 4 vCPUs (AMD EPYC), summing to 43 s.", "r²SCAN relaxation, 2 runs (10 atoms, 5 steps): 6 s (216 k-points) and 8 s (480 k-points) on 16 vCPUs (AMD EPYC).", "r²SCAN single point with band energies (10 atoms, 270 k-points, bands at 238 k-points): 7 s on 16 vCPUs (AMD EPYC).", "r²SCAN single point with density of states (10 atoms, 162 k-points, 1,296-point k-mesh for the density of states): 5 s on 16 vCPUs (AMD EPYC).", "r²SCAN+SOC single point with density of states (10 atoms, 162 k-points, 1,296-point k-mesh for the density of states): 55 s on 16 vCPUs (Intel Xeon).", "Together these used 25 vCPU-minutes."]}}